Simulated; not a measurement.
{"formula": "Bi2CuPtO6", "space_group": "P2_1/c", "property": "orbital make-up of the electronic states", "method": {"name": "r²SCAN+U (U = 3 eV on Cu), with Löwdin's projections of the states", "program": "our DFT code", "known_error": "In our tests on eleven compounds of Cr to Ni, VASP's U, which acts on other orbitals than our DFT code's, gave the d states 1 to 9 points more of the valence edge, in one made the lowest empty state another band's, and moved the d states' centre up by up to 0.4 eV and the anion's p down by up to 0.6 in the five where those were compared, while another choice of orbitals often changes a share by 10 to 60% of itself."}, "notes": ["Our DFT code projects the states on free atoms' orbitals, made orthogonal by Löwdin's method, and our own script averages over energy, so counts and shares are approximate.", "A shell's centre is the mean energy of the middle 80% of its filled states, over all its element's atoms, and its marks are the means around their 10% and 90% points. Its count includes its share of the bonds, so a formally empty shell has one too.", "What a shell has below the lowest energy that is counted, as in the 2s bands of N, O and F, is left out, so its count can be short.", "Energies are from the valence-band top, and states are counted down to −12 eV, or −17 for Bi 6s. A shell may have gaps between its marks, so its centre is a mean and needn't be a level. Weight in a distant band can pull a mark far out, and the centre too.", "The U lowers the filled states of the shell that it acts on and raises the empty ones, so these figures depend on its size.", "The shares of the highest filled and the lowest empty state are means over any states that are degenerate with them. Those within 0.3 eV can differ, since a flatter band nearby can outweigh that state.", "The rest of the states lies in shells that aren't named, such as most elements' outer s, or in no orbital, as between the atoms. Most metals' empty p shells aren't projected on, so their neighbours' counts and shares take in part of that weight.", "These states are calculated without spin–orbit coupling, which would split Bi 6p and Pt 5d.", "The remaining notes are on the crystal's structure and ground state.", "In our tests on ten oxides and oxychlorides of divalent Cu, the gap in r²SCAN with a U missed measured ones by 0.4 eV on average, and was from 1.0 too narrow to 0.4 too wide.", "r²SCAN+U can choose the wrong magnetic order, or give one to a crystal that really has none.", "Where Cu is beyond divalent, the gap and the moments can be false: r²SCAN with a U gave both to LaCuO₃, whose films are paramagnetic metals (Wang et al., arXiv:2504.07369, 2025)."], "caution": "The crystal's structure or ground state is in some doubt; see the notes after the results.", "values": {"filled_shells": {"Bi 6s": {"electrons_per_atom": 1.8, "centre_eV": -8.93, "lower_mark_eV": -10.7, "upper_mark_eV": -1.9}, "Bi 6p": {"electrons_per_atom": 1.3, "centre_eV": -4.15, "lower_mark_eV": -6.6, "upper_mark_eV": -1.3}, "Cu 3d": {"electrons_per_atom": 9.2, "centre_eV": -4.07, "lower_mark_eV": -6.1, "upper_mark_eV": -2.2}, "Pt 5d": {"electrons_per_atom": 7.6, "centre_eV": -3.92, "lower_mark_eV": -6.8, "upper_mark_eV": -0.7}, "O 2p": {"electrons_per_atom": 5.0, "centre_eV": -3.62, "lower_mark_eV": -6.8, "upper_mark_eV": -1.1}}, "shares_within_0.3_eV_of_the_valence_band_top_percent": {"O 2p": 59, "Pt 5d": 24, "Bi 6s": 7, "Bi 6p": 4, "Cu 3d": 3, "the rest": 3}, "shares_within_0.3_eV_of_the_conduction_band_bottom_percent": {"Cu 3d": 50, "O 2p": 29, "Pt 5d": 12, "Bi 6p": 2, "Bi 6s": 1, "the rest": 7}, "shares_of_the_highest_filled_state_percent": {"O 2p": 54, "Pt 5d": 25, "Bi 6s": 6, "Cu 3d": 6, "Bi 6p": 5, "the rest": 4}, "shares_of_the_lowest_empty_state_percent": {"Cu 3d": 47, "O 2p": 29, "Pt 5d": 14, "Bi 6p": 2, "Bi 6s": 1, "the rest": 7}}, "structure": {"cell": {"a": 5.449, "b": 5.436, "c": 10.265, "beta": 121.08}, "sites": [["Bi", "4e", 0.2185, 0.0544, 0.7146], ["Cu", "2a", 0, 0, 0], ["Pt", "2d", 0.5, 0, 0.5], ["O", "4e", 0.1846, 0.6889, 0.004], ["O", "4e", 0.1931, 0.0558, 0.281], ["O", "4e", 0.3475, 0.219, 0.0705]], "relaxed_in": "r²SCAN+U (U = 3 eV on Cu)", "starting_structure": "a calculated one from the Alexandria database"}, "ground_state": {"method": "r²SCAN+U", "program": "our DFT code", "energy_above_hull_meV_per_atom": 71, "magnetic_order": "antiferromagnetic"}, "notes_on_the_results": {"notes": ["The remaining notes are on the crystal's structure and ground state.", "The electrons with a U may settle in several states, and this is the lowest that a search found in this cell.", "The ground state's band edges weren't searched for again with spin–orbit coupling, so its gap with that may be too wide."]}, "run_times": {"this_property": ["Our DFT code, r²SCAN+U single point with density of states (40 atoms, 4×4×4 k-mesh, 448-point k-mesh for the density of states, spin-polarised): 5.5 min on 16 vCPUs (AMD EPYC)."]}}